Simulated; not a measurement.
{"formula": "EuTa2N4", "space_group": "Cmcm", "property": "band gap", "method": {"name": "HSE06, without phonons or spin–orbit coupling", "program": "dft", "known_error": "In our tests HSE06 left no gap in two magnets that are measured to have one of about 1 eV or more."}, "notes": ["The calculation keeps the crystal's symmetry, so it could miss a gap that needs orbitals or charges to order, or atoms to pair.", "The remaining notes are on the crystal's structure and ground state.", "r²SCAN can make the volume of a compound of divalent Eu 5% too small. It also binds trivalent Eu too weakly, by about 0.6 eV for each Eu atom beyond its usual error, in our test against measurement.", "r²SCAN can choose the wrong magnetic order in a metal."], "caution": "The crystal's structure or ground state is in some doubt; see the notes after the results.", "structure": {"cell": {"a": 3.127, "b": 10.33, "c": 10.5}, "sites": [["Eu", "4c", 0, 0.1126, 0.25], ["Ta", "8f", 0, 0.3672, 0.0708], ["N", "4a", 0, 0, 0], ["N", "4c", 0, 0.4304, 0.25], ["N", "8f", 0, 0.2603, 0.6075]], "relaxed_in": "r²SCAN", "starting_structure": "a guess, made by putting other elements into another crystal's structure, and relaxing or resizing it with learned potentials"}, "values": {"band_gap_eV": 0.0}, "ground_state": {"method": "r²SCAN", "program": "dft", "energy_above_hull_meV_per_atom": 0, "band_gap_eV": 0.0, "band_gap_with_spin_orbit_eV": 0.0, "magnetic_order": "antiferromagnetic"}, "notes_on_the_results": {"notes": ["The remaining notes are on the crystal's structure and ground state.", "Its Eu has a moment of about 6 μB, which marks it as trivalent, or nearly so. The real trivalent ion has no moment in its ground state, since its orbital moment, which is left out here, cancels its spin. r²SCAN also puts its one empty majority-spin 4f level at or just above the Fermi level, which closes any real gap or makes it far too narrow.", "r²SCAN puts europium's filled 4f states too high, which often closes a gap. In that functional the crystal's electrons nearly fill whole bands, so the real one may well be a semiconductor.", "Spin–orbit coupling takes the ground state's density of states at the Fermi level from 0.47 to 0.61 per eV per atom."]}, "run_times": {"this_property": ["HSE06 single point with band energies (28 atoms, 48 k-points, bands at 4 k-points, spin-polarised): 1.7 h on 16 vCPUs (Intel Xeon).", "HSE06 single point with band energies (28 atoms, 48 k-points, bands at 4 k-points, spin-polarised): 28 min on 32 vCPUs (AMD EPYC).", "PBEsol+U single point (28 atoms, 10 k-points, spin-polarised): 53 s on 4 vCPUs (AMD EPYC).", "PBEsol+U search for the lowest filling of the orbitals (28 atoms, 10 k-points, spin-polarised, light settings): 77 s on 4 vCPUs (AMD EPYC).", "PBEsol+U single point (28 atoms, 10 k-points, spin-polarised): 6 s on 4 vCPUs (AMD EPYC).", "Together these used 43 vCPU-hours."]}}